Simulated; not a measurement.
{"formula": "Ge2TeSe", "space_group": "Pmc2_1", "property": "second-order optical susceptibility", "method": {"name": "r²SCAN perturbation theory to third order, for the electrons at low frequency with the ions held, on the structure from r²SCAN+rVV10", "program": "The DFT code, with our own scripts for the figures over directions", "known_error": "The error of these figures isn't known, since our tests against measurement counted no such run."}, "notes": ["The response has local fields but no excitons, and keeps r²SCAN's own gap, which is about 0.4 eV on its k-mesh, though a mesh can miss the band edges.", "The values leave out spin–orbit coupling."], "caution": "Some of these results are doubtful; see the notes after them.", "structure": {"cell": {"a": 4.072, "b": 4.213, "c": 11.829}, "sites": [["Ge", "2a", 0, 0.0604, 0], ["Ge", "2b", 0.5, 0.4622, 0.2355], ["Te", "2a", 0, 0.0589, 0.7636], ["Se", "2b", 0.5, 0.4644, 0.0196]], "relaxed_in": "r²SCAN+rVV10", "starting_structure": "a calculated one from the Alexandria database"}, "values": {"powder_d_pm_per_V": null, "largest_d_with_pump_and_harmonic_polarised_alike_pm_per_V": null}, "ground_state": {"method": "r²SCAN+rVV10", "program": "dft", "energy_above_hull_meV_per_atom": 66, "magnetic_order": "none"}, "notes_on_the_results": {"notes": ["This run failed a check, so its figures are only in these notes, as calculated, and aren't given as values. In r²SCAN+rVV10 the least direct gap is only 0.37 eV, under our limit of 0.7 eV, below which a response of third order depends strongly on the gap, and may not be converged.", "d = χ⁽²⁾/2 in pm/V, with x, y and z along a, b and c: d₃₃ = +1823, d₃₁ = −1175, d₃₂ = −1014, and symmetry gives the rest.", "Kurtz and Perry's root mean square over orientations, as for a powder, is 1124 pm/V. With the pump and its harmonic polarised alike, d reaches 1823 pm/V, along c.", "The electrons' refractive index at low frequency is 6.608 for light polarised along a, 6.433 along b and 5.211 along c. Miller's ratio, the powder's d over the cube of the mean susceptibility of 36.4, is 0.023 pm/V. The run bounds its own numerical error at 8.56 pm/V in an entry of d.", "The remaining notes are on the crystal's structure and ground state.", "In r²SCAN+rVV10, a gap as narrow as this crystal's is often half the real one, or less."]}, "run_times": {"this_property": ["r²SCAN DFPT Raman tensors and χ⁽²⁾ with their ground state (8 atoms, 72 k-points, 2,940-point k-mesh for the density and further k-points of its own for the field's response): 98 min on 16 vCPUs (AMD EPYC)."]}}